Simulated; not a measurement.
{"formula": "ZrSnTe", "space_group": "P4/nmm", "property": "orbital make-up of the electronic states", "method": {"name": "r²SCAN, with Löwdin's projections of the states", "program": "our DFT code", "known_error": "In our tests on 61 crystals, our DFT code and VASP agreed within 0.05 eV on a centre and 1 point on a share nine times in ten, but another choice of orbitals often changes a share by 10 to 60% of itself, and typically moves a centre by 0.1 eV, or by 0.3 for an early metal's d and 0.7 for a metal's p."}, "notes": ["Our DFT code projects the states on free atoms' orbitals, made orthogonal by Löwdin's method, and our own script averages over energy, so counts and shares are approximate.", "A shell's centre is the mean energy of the middle 80% of its filled states, over all its element's atoms, and its marks are the means around their 10% and 90% points. Its count includes its share of the bonds, so a formally empty shell has one too.", "Energies are from the Fermi level, and states are counted down to −17 eV. A shell may have gaps between its marks, so its centre is a mean and needn't be a level. Weight in a distant band can pull a mark far out, and the centre too.", "Densities of states are of both spins, and are converged to about 5%, except beside narrow peaks and in dips. Those at the Fermi level are averaged over about 0.1 eV, so beside a steep edge they take in its tail.", "The rest of the states lies in shells that aren't named, such as most elements' outer s, or in no orbital, as between the atoms. Most metals' empty p shells aren't projected on, so their neighbours' counts and shares take in part of that weight.", "These states are calculated without spin–orbit coupling, which would split Sn 5p and Te 5p."], "values": {"filled_shells": {"Zr 4d": {"electrons_per_atom": 3.1, "centre_eV": -2.76, "lower_mark_eV": -7.0, "upper_mark_eV": -0.9}, "Sn 5s": {"electrons_per_atom": 1.3, "centre_eV": -8.03, "lower_mark_eV": -10.7, "upper_mark_eV": -3.6}, "Sn 5p": {"electrons_per_atom": 2.8, "centre_eV": -3.57, "lower_mark_eV": null, "upper_mark_eV": -1.3}, "Te 5s": {"electrons_per_atom": 1.7, "centre_eV": -12.15, "lower_mark_eV": -13.0, "upper_mark_eV": -9.9}, "Te 5p": {"electrons_per_atom": 4.4, "centre_eV": -3.84, "lower_mark_eV": -5.7, "upper_mark_eV": -1.8}}, "states_at_the_fermi_level_per_eV_per_atom": 0.22, "mean_states_per_eV_per_atom_in_ranges_from_the_fermi_level": {"−1.5 to 0 eV": 0.31, "−0.3 to 0 eV": 0.17, "0 to 0.3 eV": 0.3, "0 to 1.5 eV": 0.68}, "shares_at_the_fermi_level_percent": {"Zr 4d": 75, "Sn 5p": 12, "Te 5p": 6, "Sn 5s": 2, "Te 5s": 1, "the rest": 4}, "states_at_the_fermi_level_per_eV_per_atom_of_its_element": {"Zr 4d": 0.5, "Sn 5s": 0.014, "Sn 5p": 0.077, "Te 5s": 0.004, "Te 5p": 0.041}}, "structure": {"origin_choice": 2, "cell": {"a": 4.095, "c": 8.786}, "sites": [["Zr", "2c", 0.25, 0.25, 0.2635], ["Sn", "2a", 0.75, 0.25, 0], ["Te", "2c", 0.25, 0.25, 0.6198]], "relaxed_in": "r²SCAN", "starting_structure": "a calculated one from the Materials Project"}, "ground_state": {"method": "r²SCAN", "program": "our DFT code", "energy_above_hull_meV_per_atom": 0, "magnetic_order": "none"}, "notes_on_the_results": {"notes": ["Part of Sn 5p lies far down, among the s bands, which pull its lower mark down to −8.5 eV, so that isn't given as a value.", "Within 1.5 eV of the Fermi level the density of states, per eV and atom and averaged over about 0.1 eV, is highest (1.51) at the upper end of that range. Within 1.5 eV of the Fermi level it is lowest (0.11) at −0.05 eV."]}, "run_times": {"this_property": ["Our DFT code, r²SCAN single point with density of states (6 atoms, 324 k-points, 2,048-point k-mesh for the density of states): 25 s on 4 vCPUs (AMD EPYC)."]}}